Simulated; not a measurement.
{"formula": "Ba2MgBiSb", "space_group": "Cmc2_1", "property": "point defect", "of": {"defect": "Li on Mg's site"}, "method": {"name": "DD-RSH-CAM supercell at one k-point, with the atoms held where r²SCAN+rVV10 left them after a search in PBEsol, and corrected for its size", "program": "VASP 6.6.1, with our DFT code for the band gap and the permittivities, and pydefect 0.10.1 for the correction", "known_error": "Four deep acceptors' levels were 0.4 to 1.2 eV deeper than measured."}, "notes": ["Charges from +1 to −1 were calculated, in a supercell of 50 atoms whose images lie 12.8 Å apart. There, at one mean-value k-point, away from Γ, VASP relaxed eight defect structures with PBEsol, and then, with r²SCAN+rVV10, the best at each charge that the defect held. A relaxation stops, often at its first step in the second functional, once it is predicted to gain under 4 meV more in the first or 8 meV in the second, and that gain is counted. One that runs out of steps may have up to 50 meV left. The size correction (after Kumagai and Oba) uses a static permittivity of 15.3 to 15.9 by axis.", "Only the nearest neighbours are listed, so longer bonds may be left out.", "A shallow level's depth isn't the hybrid's own, since the model takes its mass and permittivity from the study in r²SCAN.", "The remaining notes are on the crystal's structure and ground state.", "The ground state's two gaps alone don't show whether spin–orbit coupling has inverted the bands.", "Without spin–orbit coupling, the gap in r²SCAN+rVV10 of a compound of Pb, Bi or Po can be far wider than the real one, as it is in PbTe and Bi₂Te₃.", "With spin–orbit coupling a gap in r²SCAN+rVV10 is usually too narrow, unless the bands are inverted, so it needn't be nearer the real one than the gap without."], "caution": "Some of these results are doubtful; see the notes after them.", "values": {"host_band_gap_eV": 1.25, "stable_charges": [0, -1], "transition_levels": [{"charges": "0/-1", "above_valence_band_eV": 0.02, "below_conduction_band_eV": 1.23, "kind": "shallow acceptor"}]}, "structure": {"cell": {"a": 4.957, "b": 18.597, "c": 8.423}, "sites": [["Ba", "4a", 0, 0.033, 0], ["Ba", "4a", 0, 0.2022, 0.3171], ["Mg", "4a", 0, 0.4085, 0.145], ["Bi", "4a", 0, 0.1693, 0.7258], ["Sb", "4a", 0, 0.44, 0.7946]], "relaxed_in": "r²SCAN+rVV10", "starting_structure": "a calculated one from the Open Quantum Materials Database"}, "ground_state": {"method": "r²SCAN+rVV10", "program": "our DFT code", "energy_above_hull_meV_per_atom": 5, "magnetic_order": "none"}, "notes_on_the_results": {"notes": ["VASP then ran DD-RSH-CAM on two of the defect's structures and on the perfect cell, with the atoms held. Those are the states that were stable in r²SCAN or might become so, and the hybrid hasn't tested any other charge. The valence-band top is the perfect cell's highest level, moved by r²SCAN's step from its k-point to the true top, and the gap of 1.3 eV is DD-RSH-CAM's by our DFT code. These values leave out spin–orbit coupling, which narrows the ground state's gap by 0.30 eV. DD-RSH-CAM's share of exact exchange falls from 100% at short range to 11% at long range, which is the inverse of the crystal's electronic permittivity, and is half way between at 0.4 Å.", "As the Fermi level rises through the gap, the defect's charge goes from 0 to −1. (0/−1) is shallow: no deeper state of its hole was found, and a hydrogen-like model with a calculated band mass of 0.39 free-electron masses binds it by roughly 0.022 eV. No positive state was found to be stable in the gap.", "Counting from the valence-band top, the study from r²SCAN+rVV10's energies, in HSE06's gap of 1.2 eV, has (0/−1) shallow, about 0.022 eV from the valence-band top by a hydrogen-like model.", "At a charge of −1, it has 2 Bi at 2.94 to 2.97 Å, 2 Sb at 3.06 to 3.18 Å and 2 Ba at 3.53 Å, where Mg had 2 Bi at 2.95 Å, 2 Sb at 3.01 to 3.09 Å and 2 Ba at 3.60 Å.", "In DD-RSH-CAM some of the charge is in a band at a charge of 0, so that state is left out.", "These further numbers aren't settled. A state at a charge of 0 isn't counted, since some of the charge is in a band. If it is counted, then by DD-RSH-CAM's own states, at 0 and −1, (0/−1) lies 0.13 eV above the valence-band top. The energy of so spread a hole depends on the cell. At its one k-point, the perfect crystal's highest filled level lies 0.18 eV below the valence-band top, and the hole gains up to 0.16 eV by exchange with itself.", "Another form of this crystal is 1 meV per atom lower, so this one may be unstable to a distortion that this supercell can't hold."]}, "run_times": {"this_property": ["Our DFT code, r²SCAN DFPT permittivity and Born charges with their ground state (10 atoms, 60 k-points, 225-point k-mesh for the density and further k-points of its own for the field's response): 76 s on 16 vCPUs (AMD EPYC).", "Our DFT code, RPA@r²SCAN dielectric matrix at one q-point with its ground state (10 atoms, 3 k-points, 1,620 empty bands, 150 eV screening cutoff): 76 s on 16 vCPUs (AMD EPYC).", "Our DFT code, DD-RSH-CAM single point (10 atoms, 48 k-points): 94 s on 32 vCPUs (AMD EPYC).", "Our DFT code, DD-RSH-CAM's screened stand-in single point with band energies (10 atoms, 48 k-points, bands at 2 k-points): 2.0 min on 32 vCPUs (AMD EPYC).", "Our DFT code, r²SCAN single point, 2 runs (10 atoms): 15 s (24 k-points) and 37 s (144 k-points) on 4 vCPUs (AMD EPYC).", "Our DFT code, r²SCAN single point with band energies, 2 runs (10 atoms, 24 k-points): 18 s (bands at 9 k-points) and 37 s (bands at 47 k-points) on 4 vCPUs (AMD EPYC).", "Our DFT code, HSE06 single point with band energies (10 atoms, 48 k-points, bands at 2 k-points): 1.8 min on 32 vCPUs (AMD EPYC).", "Our DFT code, r²SCAN single point with band energies (10 atoms, 48 k-points, bands at 4 k-points): 18 s on 4 vCPUs (AMD EPYC).", "Our DFT code, r²SCAN DFPT Γ-point phonons, permittivity and Born charges with their ground state (10 atoms, 60 k-points, 225-point k-mesh for the density and further k-points of its own for the field's response): 2.5 min on 16 vCPUs (AMD EPYC).", "pydefect, finite-size charge corrections, 9 runs: 1 to 2 s each on 4 vCPUs (AMD EPYC), summing to 14 s.", "Its runs, timed or not, include those on the perfect crystal, and the semilocal search for the defect's structures."]}}